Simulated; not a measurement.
{"formula": "Nb2SbO6", "space_group": "C2/c", "property": "Bader charges", "method": {"name": "r²SCAN, with Bader's analysis of the density", "program": "our DFT code", "known_error": "In our tests on over 100 crystals, our DFT code's and VASP's mean charges of an element differed by 0.01 e in the median, and by about 0.3 e at most, in perchlorates, where our DFT code's match a calculation with all the electrons."}, "notes": ["Sites are numbered by element in the order of the structure's list, and are given only where an element's atoms differ by 0.05 e or more.", "A Bader charge is not an oxidation state: in a salt it's usually smaller, and in an alloy it also counts how the atoms share the space.", "Our own script averages the atoms' charges, and gives any maximum of the density on a bond between two like atoms of a non-metal or metalloid to those atoms.", "Electrons between the atoms, as in an electride, count as an atom's unless the density has a maximum there.", "The values leave out spin–orbit coupling.", "The remaining notes are on the crystal's structure and ground state.", "Without a U, r²SCAN can turn an insulating oxide or halide with moments into a metal.", "r²SCAN can give a metal moments that are too large, or that the real one lacks, and can choose the wrong order."], "caution": "The crystal's structure or ground state is in some doubt; see the notes after the results.", "values": {"mean_charges_e": {"Nb": 2.71, "Sb": 2.0, "O": -1.24}, "charges_of_unlike_sites_e": {"O1": -1.29, "O2": -1.16, "O3": -1.26}, "mean_basin_volumes_Å3": {"Nb": 9.7, "Sb": 19.0, "O": 13.0}}, "structure": {"cell": {"a": 16.936, "b": 4.969, "c": 5.531, "beta": 90.8}, "sites": [["Nb", "8f", 0.1731, 0.2443, 0.175], ["Sb", "4e", 0, 0.6957, 0.25], ["O", "8f", 0.067, 0.4199, 0.0819], ["O", "8f", 0.139, 0.0487, 0.437], ["O", "8f", 0.2194, 0.4325, 0.8479]], "relaxed_in": "r²SCAN", "starting_structure": "a calculated one from the Materials Project"}, "ground_state": {"method": "r²SCAN", "program": "our DFT code", "energy_above_hull_meV_per_atom": 71, "magnetic_order": "ferromagnetic", "kind_of_order_is_decided_in_this_method": false}, "notes_on_the_results": {"notes": ["The remaining notes are on the crystal's structure and ground state.", "The magnetic order is undecided, since the lowest states are too close to rank with confidence."]}, "run_times": {"this_property": ["Our DFT code, r²SCAN single point with Bader charges (18 atoms, 480 k-points, spin-polarised): 57 s on 16 vCPUs (AMD EPYC)."]}}